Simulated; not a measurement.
{"formula": "Li2AgScF6", "space_group": "R3", "property": "relaxed structure and formation energy", "method": {"name": "r²SCAN", "program": "dft", "known_error": "On oxides and halides in our tests, it missed measured formation enthalpies by 0.07 eV per atom and volumes by 1% on average. Its competing phases and elements may have used any of our builds. Put on one zero, their energies agreed within 0.13 meV per atom in nine of ten, but about one magnetic run in fifty ended in another state."}, "notes": ["A learned potential took the relaxation's first steps, and DFT finished it. No distortion of lower symmetry was looked for, except any that an order of spins or orbitals brings, so the crystal may be unstable against one.", "The hull is built from a list of measured and predicted phases of these elements, in the same method. Most of those were relaxed by a learned potential and then loosely by DFT, which in a few left the potential's cell as it was.", "In our tests the cohesive energies of 22 transition metals missed by 0.4 eV per atom on average, and a compound carries its elements' errors in proportion.", "A label such as Li1 counts that element's sites, in the structure's order.", "The formation energy is relative to bcc Li, fcc Ag, hcp Sc (ferromagnetic in r²SCAN, unlike the real metal; the moments lower that metal by about 40 meV per Sc atom) and F₂ molecules.", "Our list of phases has no other structure of this formula, so none was compared.", "r²SCAN puts Cu's and Ag's filled d levels too high, so such a compound's gap is typically 1 to 2 eV too narrow, and can close."], "values": {"formation_energy_eV_per_atom": -3.172, "energy_above_hull_meV_per_atom": 38, "cohesive_energy_eV_per_atom": 4.71, "band_gap_eV": 3.85, "gap_is_direct": false, "least_direct_gap_eV": 4.01, "density_g_per_cm3": 3.95, "volume_Å3_per_atom": 11.79, "magnetic_order": "none", "dimensions_of_bonding": 3, "is_polar": true, "nearest_neighbours_Å": {"Li–F": 1.9, "Sc–F": 2.01, "Ag–F": 2.34}, "neighbours": {"Li1": "6 F (3 at 1.90 and 3 at 2.26 Å) [LiF₆ octahedron, uneven bonds, angles 78 to 100°]", "Li2": "6 F (3 at 1.96 and 3 at 2.21 Å) [LiF₆ octahedron, uneven bonds, angles 73 to 100°]", "Ag": "6 F (3 at 2.34 and 3 at 2.57 Å) [AgF₆ octahedron, angles 74 to 112°]", "Sc": "6 F (3 at 2.01 and 3 at 2.04 Å) [ScF₆ octahedron, angles 80 to 102°]", "F1": "2 Li at 1.96 and 2.26 Å, 1 Sc at 2.01 Å and 1 Ag at 2.57 Å", "F2": "2 Li at 1.90 and 2.21 Å, 1 Sc at 2.04 Å and 1 Ag at 2.34 Å"}, "shortest_distances_of_other_pairs_Å": {"Li–Sc": 2.98, "Li–Ag": 3.21, "Ag–Sc": 3.71, "Li–Li": 3.84}, "lowest_mixture_of_other_formulas": [{"formula": "Ag2ScF5", "space_group": "Pnma", "share_of_atoms": 0.4, "formation_energy_eV_per_atom": -2.72, "structure_is_by_analogy": true}, {"formula": "LiF", "space_group": "Fm-3m", "share_of_atoms": 0.3, "formation_energy_eV_per_atom": -3.171, "structure_is_from": "the Materials Project"}, {"formula": "LiScF4", "space_group": "I4_1/a", "share_of_atoms": 0.3, "formation_energy_eV_per_atom": -3.904, "structure_is_from": "the Materials Project"}], "energy_above_that_mixture_meV_per_atom": 38}, "structure": {"cell": {"a": 5.338, "c": 14.333}, "sites": [["Li", "3a", 0, 0, 0], ["Li", "3a", 0, 0, 0.493], ["Ag", "3a", 0, 0, 0.2241], ["Sc", "3a", 0, 0, 0.7011], ["F", "9b", 0.0093, 0.3407, 0.0954], ["F", "9b", 0.0193, 0.5906, 0.2723]], "relaxed_in": "r²SCAN", "before_relaxation": {"source": "a calculated one from the Alexandria database", "space_group": "R3", "cell": {"a": 5.451, "c": 14.74}, "sites": [["Li", "3a", 0, 0, 0], ["Li", "3a", 0, 0, 0.4937], ["Ag", "3a", 0, 0, 0.2219], ["Sc", "3a", 0, 0, 0.7026], ["F", "9b", 0.0027, 0.3428, 0.0985], ["F", "9b", 0.0222, 0.5992, 0.2768]]}}, "notes_on_the_results": {"notes": ["Through its 6 F, Li1 shares a face with 1 Ag, edges with 3 Sc, and corners with 6 Li (Li–F–Li 131 to 149°) and 3 Ag. Through its 6 F, Li2 shares a face with 1 Sc, edges with 3 Ag, and corners with 6 Li (Li–F–Li 131 to 149°) and 3 Sc. Through its 6 F, Ag shares a face with 1 Li, edges with 3 Li, and corners with 3 Li and 6 Sc. Through its 6 F, Sc shares a face with 1 Li, edges with 3 Li, and corners with 3 Li and 6 Ag.", "No moments survive from a start with parallel spins.", "The band gap is indirect, from the zone-boundary point k = (0.5, 0, 0.5) to Γ. The least direct gap lies at Γ. Here k is in the reciprocal axes of the conventional cell."]}, "run_times": {"relaxation_and_ground_state": ["The learned potential PET-MAD, first guess at the structure, which DFT may not use (10 atoms): 12 s on 4 vCPUs (Intel Xeon).", "r²SCAN single point, 2 runs (10 atoms): 13 s (98 k-points, spin-polarised) and 15 s (7×7×7 k-mesh) on 4 vCPUs (Intel Xeon).", "r²SCAN relaxation (10 atoms, 98 k-points, 4 steps): 18 s on 4 vCPUs (Intel Xeon).", "r²SCAN single point with band energies, 2 runs (10 atoms, 98 k-points): 9 s (bands at 25 k-points) and 18 s (bands at 91 k-points) on 4 vCPUs (Intel Xeon).", "Together these used 5.7 vCPU-minutes."]}}